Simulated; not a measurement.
{"formula": "Ni15Ge4Si", "space_group": "P4/mmm", "property": "plasma frequency and Fermi velocity", "method": {"name": "r²SCAN", "program": "The DFT code and BoltzTraP2 26.3.1", "known_error": "In our tests on 28 metals, its plasma frequencies missed the measured ones by 13% in the median and were mostly too high, most of all in the magnets Fe and FeSn, at 1.7 and 2.6 times the measured."}, "notes": ["BoltzTraP2 interpolated the bands from 264 irreducible k-points. The sums over the Fermi surface are at 300 K, without spin–orbit coupling. The plasma frequency is Drude's, unscreened. All electrons are taken to have one mean free path λ, which isn't calculated. Correlations that make electrons heavier are left out.", "These are the figures of the magnetic order that is given, and can change much with that order."], "caution": "The crystal's structure or ground state is in some doubt; see the notes after the results.", "values": {"plasma_frequency_eV": 1.85, "rms_fermi_velocity_1e5_m_per_s": 1.75, "resistivity_times_mean_free_path_1e-16_ohm_m2": 29.8, "lowest_plasma_frequency_eV": 1.64, "highest_plasma_frequency_eV": 1.94, "resistivity_times_mean_free_path_along_best_axis_1e-16_ohm_m2": 25.9, "resistivity_times_mean_free_path_along_worst_axis_1e-16_ohm_m2": 42.5, "spin_polarisation_of_current_percent": 2}, "structure": {"cell": {"a": 3.519, "c": 17.596}, "sites": [["Ni", "1a", 0, 0, 0], ["Ni", "2e", 0, 0.5, 0.5], ["Ni", "2g", 0, 0, 0.1975], ["Ni", "2g", 0, 0, 0.3992], ["Ni", "4i", 0, 0.5, 0.0961], ["Ni", "4i", 0, 0.5, 0.2984], ["Ge", "2h", 0.5, 0.5, 0.1978], ["Ge", "2h", 0.5, 0.5, 0.3993], ["Si", "1c", 0.5, 0.5, 0]], "relaxed_in": "r²SCAN", "starting_structure": "a calculated one from the Alexandria database"}, "ground_state": {"method": "r²SCAN", "program": "dft", "energy_above_hull_meV_per_atom": 0, "magnetic_order": "ferromagnetic", "kind_of_order_is_decided_in_this_method": false}, "notes_on_the_results": {"notes": ["The plasma frequency is 1.94 eV in the ab plane and 1.64 along c, with a root mean square of 1.85.", "The resistivity times λ is 25.9 × 10⁻¹⁶ Ω m² in the ab plane and 42.5 along c, with a harmonic mean of 29.8.", "The mean plasma frequency is 1.32 eV for the majority spin and 1.29 eV for the minority spin, which add in squares. In these sums the two spins have 0.14 and 0.32 states per eV and atom, with root-mean-square velocities of 2.30 and 1.46 × 10⁵ m/s. With one relaxation time, the current's spin polarisation is 2%, in favour of the majority spin.", "The remaining notes are on the crystal's structure and ground state.", "The magnetic order is undecided, since the lowest states are too close to rank with confidence. DFT often gives a metal weak moments that the real one lacks, so this one's may not be real."]}, "run_times": {"this_property": ["r²SCAN single point with band energies, 7 runs (20 atoms, 968 k-points, spin-polarised): from 48 s (bands at 112 k-points) to 2.6 min (bands at 264 k-points) on 16 vCPUs, summing to 9.8 min.", "BoltzTraP2, band interpolation and Boltzmann transport, 3 runs (20 atoms, 30 bands): from 5 s (56 irreducible k-points) to 6 s (264 irreducible k-points) on 4 vCPUs (AMD EPYC), summing to 16 s.", "Together these used 2.6 vCPU-hours."]}}